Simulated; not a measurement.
{"formula": "RbCuZrS3", "space_group": "Cmcm", "property": "relaxed structure and ground state", "method": {"name": "PBE0", "program": "dft", "in_general": "The crystal is relaxed with density functional theory in a plane-wave PAW code, using PBE0, a hybrid functional with a quarter of exact exchange, with spin. DFT starts from a learned potential's guess (PET-MAD or PET-OMat) where that lies near the starting structure, and from the starting structure too where the guess goes far. A few collinear magnetic orders are tried wherever a moment survives, and the relaxation keeps the starting symmetry unless such an order lowers it. All this is at 0 K, for perfectly ordered crystals, without zero-point energy, spin–orbit coupling, a Hubbard U or long-range dispersion forces. Here r²SCAN relaxes each crystal first and searches its magnetic orders. PBE0 then relaxes it again on a coarser k-mesh, and its energy is corrected to the usual mesh by the change that r²SCAN shows between the two. In HSE06, where we tested it, that leaves an error of about 2 meV per atom in an insulator, and up to 20 in a metal. Where both functionals give a crystal no moments and a gap of over 0.15 eV, and r²SCAN shows that the coarser mesh displaces its structure, that is corrected in the same way.", "caveats": ["PBE0 is meant for wide gaps. In our tests, those that it put under 5 eV were 0.5 eV too wide on average, though ZnO's and AgCl's were a little too narrow."]}, "structure": {"cell": {"a": 3.77, "b": 14.813, "c": 9.815}, "sites": [["Rb", "4c", 0, 0.2566, 0.25], ["Cu", "4c", 0, 0.5343, 0.25], ["Zr", "4a", 0, 0, 0], ["S", "4c", 0, 0.9412, 0.25], ["S", "8f", 0, 0.3852, 0.5503]], "relaxed_in": "PBE0", "starting_structure": "a calculated one from the Alexandria database", "before_relaxation": {"space_group": "Cmcm", "cell": {"a": 3.785, "b": 14.941, "c": 9.861}, "sites": [["Rb", "4c", 0, 0.2562, 0.25], ["Cu", "4c", 0, 0.5328, 0.25], ["Zr", "4a", 0, 0, 0], ["S", "4c", 0, 0.94, 0.25], ["S", "8f", 0, 0.385, 0.5535]]}}, "values": {"volume_Å3_per_atom": 22.84, "density_g_per_cm3": 4.08, "formation_energy_eV_per_atom": -1.454, "band_gap_eV": 2.23, "least_direct_gap_eV": 2.23, "magnetic_order": "none"}, "notes_on_the_results": {"notes": ["Relaxed RbCuZrS₃: space group Cmcm, 12 atoms in the primitive cell, 22.84 Å³ per atom, 4.08 g/cm³", "Neighbours: Rb has 8 S (2 at 3.32, 4 at 3.44 and 2 at 3.51 Å). Cu has 4 S (2 at 2.29 and 2 at 2.34 Å) and 4 Zr at 3.14 Å [CuS₄ tetrahedron, angles 108 to 117°]. Zr has 6 S (4 at 2.59 and 2 at 2.60 Å) and 4 Cu at 3.14 Å [ZrS₆ octahedron, angles 86 to 94°]. S1 has 2 Cu at 2.34 Å (108° apart), 2 Zr at 2.60 Å and 2 Rb at 3.32 Å. S2 has 1 Cu at 2.29 Å, 2 Zr at 2.59 Å and 3 Rb (2 at 3.44 and 1 at 3.51 Å). The shortest Rb–Rb distance is 3.77 Å, Cu–Cu 3.77 Å, Zr–Zr 3.77 Å and Rb–Cu 3.79 Å.", "Formation energy: −1.454 eV per atom, from bcc Rb (space group Im-3m), fcc Cu (space group Fm-3m), hcp Zr (space group P6_3/mmc) and orthorhombic S₈ (space group Fddd).", "Magnetism: no moments. No lower state with moments came from a search in r²SCAN, or from a start with high spins in PBE0.", "r²SCAN had relaxed the crystal to 22.74 Å³ per atom.", "Band gap (PBE0): 2.23 eV, direct, at Γ. On this structure r²SCAN's gap is 0.88 eV, and direct. PBE0 is meant for wide gaps. In our tests, those that it put under 5 eV were 0.5 eV too wide on average, though ZnO's and AgCl's were a little too narrow."]}, "run_times": {"this_calculation": ["The learned potential PET-MAD, first guess at the structure, which DFT may not use (12 atoms): 14 s on 4 vCPUs (Intel Xeon).", "r²SCAN single point, 5 runs (12 atoms): from 6 s (48 k-points) to 14 s (48 k-points, spin-polarised) on 4 vCPUs, summing to 50 s.", "r²SCAN relaxation (12 atoms, 80 k-points, 5 steps): 17 s on 4 vCPUs (Intel Xeon 6975P-C).", "PBE0 single point, 3 runs (12 atoms): from 20 s (48 k-points) to 39 s (48 k-points, spin-polarised) on 16 vCPUs (AMD EPYC), summing to 84 s.", "PBE0 single point, 2 runs (12 atoms, 48 k-points): 90 s and 97 s (spin-polarised) on 16 vCPUs.", "PBEsol+U single point (12 atoms, 10 k-points, spin-polarised): 10 s on 4 vCPUs (Intel Xeon Platinum 8259CL).", "PBE0 relaxation (12 atoms, 48 k-points, 4 steps): 62 s on 16 vCPUs (Intel Xeon).", "r²SCAN single point with band energies (12 atoms, 120 k-points, bands at 118 k-points): 14 s on 16 vCPUs (Intel Xeon).", "r²SCAN single point with band energies (12 atoms, 120 k-points, bands at 4 k-points): 7 s on 4 vCPUs (AMD EPYC).", "PBE0 single point with band energies (12 atoms, 81 k-points, bands at 2 k-points): 44 s on 16 vCPUs (Intel Xeon).", "Together these used 1.8 vCPU-hours."]}}